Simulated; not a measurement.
{"formula": "MgTe2", "space_group": "Pa-3", "property": "core-level binding energy in X-ray photoemission", "of": {"line": "Mg 2p3/2"}, "method": {"name": "HSE06 without the valence electrons' spin–orbit coupling, with a core electron taken out of one atom in a supercell of 24 atoms, and the valence electrons relaxed (ΔSCF)", "program": "dft", "known_error": "In our tests without moments, this calculation in HSE06 missed 25 measured lines of B to Ti by 0.45 eV on average, mostly on the low side."}, "notes": ["The hole leaves the supercell charged. The DFT code adds 0.27 eV for its periodic images, with the electrons' permittivity of 8.8 that it gives in r²SCAN.", "Counted from the valence band's top, an energy tells as much of that top as of the atom's charge, and a spectrum that is counted from the Fermi level would lie higher.", "If the valence band's top is mainly of the p states of Te, spin–orbit coupling would raise it, and the energy with it, by tenths of an eV.", "The energies are the calculation's own, with no measured line to set their scale. In the supercell, the DFT code's search for a lower state of the electrons was off. Satellites, vibrations and surfaces are left out.", "The remaining notes are on the crystal's structure and ground state.", "The gap in r²SCAN+rVV10 is typically 20 to 30% too narrow, by our tests."], "structure": {"cell": {"a": 7.044}, "sites": [["Mg", "4a", 0, 0, 0], ["Te", "8c", 0.3868, 0.3868, 0.3868]], "relaxed_in": "r²SCAN+rVV10", "starting_structure": "a measured one from the Crystallography Open Database"}, "values": {"binding_energy_from_the_valence_band_top_eV": 49.85, "counted_from": "the valence band's top"}, "ground_state": {"method": "r²SCAN+rVV10", "program": "dft", "energy_above_hull_meV_per_atom": 0, "magnetic_order": "none"}, "notes_on_the_results": {"notes": ["The same calculation in plain r²SCAN gives 51.43 eV. Part of that difference is the core's own, and alike in all of the element's crystals."]}, "run_times": {"this_property": ["HSE06 single point (12 atoms, 32 k-points): 26 s on 16 vCPUs (AMD EPYC).", "r²SCAN DFPT permittivity and Born charges with their ground state (12 atoms, 54 k-points, 96-point k-mesh for the field's response in a reduced basis): 1.8 min on 16 vCPUs (AMD EPYC).", "pydefect, image-charge correction: 2 s on 4 vCPUs (AMD EPYC).", "HSE06 ΔSCF core-level binding energy from a ground state and a spin-polarised core-hole run (24 atoms, 16 k-points): 7.7 min on 16 vCPUs (Intel Xeon).", "r²SCAN+rVV10 single point (12 atoms, 32 k-points): 13 s on 4 vCPUs (Intel Xeon).", "r²SCAN single point (12 atoms, 32 k-points): 3 s on 4 vCPUs (AMD EPYC).", "r²SCAN ΔSCF core-level binding energy from a ground state and a spin-polarised core-hole run (24 atoms, 16 k-points): 23 s on 16 vCPUs (Intel Xeon).", "Together these used 2.8 vCPU-hours."]}}